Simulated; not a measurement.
{"film": "amorphous Ga₂O₃", "defect": "none", "method": "Plane-wave PAW DFT in VASP 6.6.1, with the potentials In_d, Ga_d_GW, Zn, O and H, at 450 eV, in a periodic amorphous cell of about 72 metal atoms, made self-consistent at the one k-point (¼, ¼, ¼). Each run begins with a rough one in PBEsol, which in a charged cell gives a BRMIX warning, as it starts from neutral atoms. Every run is a single point at a structure that r²SCAN relaxed in our DFT code, in a cell that a learned potential had quenched. The O K edge is the absorption of X-rays by one O's 1s electron, in the dipole approximation, as the mean of three polarisations. The cell is made self-consistent, without spin, with a whole 1s electron or half of one taken from that O and from the cell, in the meta-GGA r²SCAN or LAK. With that density held, the empty levels are found at four special k-points. A line's energy is its level, plus the cost in total energy of the whole hole in the same functional, plus one constant for each method, which puts crystalline ZnO's highest peak at 537.6 eV, the median of seven published spectra, which span 1.1 eV. Lines are Gaussians, 1 eV wide at half height, and there are no vibrations or excitations of a second electron. Everything is for 528 to 548 eV. The edge is where the cross-section first reaches 0.25 Mb, the mean energy is weighted by it, and a peak is a maximum that stands out by 3% of the highest. An initial-state shift is the depth of r²SCAN's 1s level with no hole, less the mean in the perfect cell. The O were drawn at random. In, Ga and Zn count as bonded to O within 2.65, 2.35 and 2.5 Å, and to H within 2.45, 2.2 and 2.25, and H to O within 1.3.", "film's_making": "The film is modelled by 8 cubic, periodic and stoichiometric cells of 180 atoms, with no surface and no hydrogen of their own. A learned potential cooled each from a melt, at 10 K/ps from 1,900 to 700 K, at no pressure. r²SCAN relaxed the cells to zero pressure, though a cube keeps a shear stress of about 1 GPa, and aged them: it put a vacancy (neutral, and +2) or a proton at each O, or a hydride beside each metal atom, relaxed, undid that and relaxed again, and kept any form that was over 0.04 eV lower with no O–O or metal–metal bond. A wider search can still find lower ones. A sputtered or ALD film isn't made so, and its structure may differ.", "known_errors": "At three sites in r²SCAN with a whole hole, a 3×3×3 mesh in place of the four k-points changed the cross-section by 1% on average, and moved the edge and peaks by at most 0.1 eV, though a faint peak can come or go. No larger cell was tried, and no second code has repeated a spectrum.", "lab_check": "Six measured peaks of crystalline β-Ga₂O₃, In₂O₃ and Mg(OH)₂ were compared with our nearest ones. On the scale that we had fixed beforehand, from the highest peaks of ZnO and MgO, r²SCAN's with a whole hole were 1.0 eV off on average, or 30% of the peaks' spacing, which misses our bar of 15%. That matched different peaks of MgO, so after seeing the spectra we set the scale here on ZnO alone. On it the miss is 0.5 eV (15%) with a whole hole in either functional, which is no fresh test. Half a hole does as well on the oxides, but gives no separate first peak in the hydroxide. The heights weren't checked, and we found no measured spectrum of a film like these or of a defect.", "series": "O K edges: perfect cells of amorphous Ga₂O₃", "cell": {"name": "cell 5", "atoms": "Ga72 O108", "side_Å": 12.87, "film's_density_g/cm³": 5.26}, "atoms": [{"O": "atom 138", "neighbours_(and_how_many_O_each_metal_has)": "Ga at 1.84 Å (5 O), Ga at 1.93 Å (5 O), Ga at 1.94 Å (5 O)", "initial-state_shift_in_r²SCAN_eV": -0.58, "cross-section_in_Mb_at_every_0.5_eV_from_528_eV": {"r²SCAN, whole hole": "0.00 0.00 0.00 0.00 0.00 0.00 0.01 0.05 0.14 0.33 0.62 0.95 1.09 0.99 0.76 0.63 0.60 0.63 0.63 0.55 0.52 0.57 0.67 0.78 0.78 0.70 0.63 0.58 0.59 0.63 0.59 0.55 0.53 0.55 0.54 0.53 0.51 0.47 0.42 0.37 0.31"}, "peaks_in_eV_(and_Mb)": {"r²SCAN, whole hole": "534.0 (1.09), 536.7 (0.64), 539.7 (0.80), 542.5 (0.63)", "r²SCAN, half a hole": "534.4 (1.05), 539.6 (0.93), 542.6 (0.80)", "LAK, whole hole": "534.0 (1.06), 536.5 (0.62), 539.8 (0.72), 542.7 (0.62)"}, "edge_eV": {"r²SCAN, whole hole": 532.32, "r²SCAN, half a hole": 532.4, "LAK, whole hole": 532.29}, "mean_energy_eV": {"r²SCAN, whole hole": 539.37, "r²SCAN, half a hole": 539.75, "LAK, whole hole": 539.35}}, {"O": "atom 109", "neighbours_(and_how_many_O_each_metal_has)": "Ga at 1.80 Å (4 O), Ga at 1.83 Å (4 O), Ga at 1.92 Å (5 O)", "initial-state_shift_in_r²SCAN_eV": 0.34, "cross-section_in_Mb_at_every_0.5_eV_from_528_eV": {"r²SCAN, whole hole": "0.00 0.00 0.00 0.00 0.00 0.00 0.00 0.00 0.02 0.09 0.24 0.52 0.77 0.96 1.11 1.03 0.80 0.80 0.87 0.82 0.72 0.69 0.75 0.88 0.92 0.77 0.56 0.43 0.41 0.41 0.44 0.47 0.44 0.39 0.37 0.37 0.37 0.38 0.38 0.38 0.38"}, "peaks_in_eV_(and_Mb)": {"r²SCAN, whole hole": "535.1 (1.12), 537.0 (0.87), 539.8 (0.93), 543.5 (0.47)", "r²SCAN, half a hole": "535.4 (1.12), 539.9 (1.14), 543.3 (0.61)", "LAK, whole hole": "535.1 (1.09), 536.8 (0.80), 539.8 (0.89), 543.5 (0.45)"}, "edge_eV": {"r²SCAN, whole hole": 533.02, "r²SCAN, half a hole": 533.1, "LAK, whole hole": 532.92}, "mean_energy_eV": {"r²SCAN, whole hole": 539.21, "r²SCAN, half a hole": 539.7, "LAK, whole hole": 539.15}}, {"O": "atom 167", "neighbours_(and_how_many_O_each_metal_has)": "Ga at 1.81 Å (4 O), Ga at 1.91 Å (6 O), Ga at 1.95 Å (5 O)", "initial-state_shift_in_r²SCAN_eV": -0.12, "cross-section_in_Mb_at_every_0.5_eV_from_528_eV": {"r²SCAN, whole hole": "0.00 0.00 0.00 0.00 0.00 0.00 0.00 0.01 0.04 0.13 0.30 0.55 0.80 0.98 1.06 1.02 0.89 0.73 0.73 0.87 0.88 0.76 0.71 0.72 0.70 0.63 0.67 0.74 0.72 0.61 0.49 0.41 0.35 0.30 0.31 0.37 0.40 0.41 0.42 0.41 0.41"}, "peaks_in_eV_(and_Mb)": {"r²SCAN, whole hole": "535.0 (1.06), 537.7 (0.90), 541.6 (0.75)", "r²SCAN, half a hole": "535.5 (1.00), 537.4 (1.06), 539.4 (0.85), 541.9 (0.96)", "LAK, whole hole": "535.1 (1.04), 537.6 (0.82), 541.7 (0.71)"}, "edge_eV": {"r²SCAN, whole hole": 532.86, "r²SCAN, half a hole": 532.83, "LAK, whole hole": 532.85}, "mean_energy_eV": {"r²SCAN, whole hole": 539.25, "r²SCAN, half a hole": 539.73, "LAK, whole hole": 539.27}}, {"O": "atom 125", "neighbours_(and_how_many_O_each_metal_has)": "Ga at 1.83 Å (4 O), Ga at 1.88 Å (5 O), Ga at 2.03 Å (5 O)", "initial-state_shift_in_r²SCAN_eV": -0.18, "cross-section_in_Mb_at_every_0.5_eV_from_528_eV": {"r²SCAN, whole hole": "0.00 0.00 0.00 0.00 0.00 0.00 0.00 0.01 0.05 0.12 0.27 0.54 0.89 1.05 1.03 0.99 0.92 0.89 0.89 0.91 0.87 0.83 0.78 0.80 0.81 0.74 0.62 0.50 0.45 0.42 0.40 0.42 0.44 0.41 0.36 0.32 0.30 0.27 0.27 0.29 0.27"}, "peaks_in_eV_(and_Mb)": {"r²SCAN, whole hole": "534.6 (1.05), 539.8 (0.82), 543.9 (0.44)", "r²SCAN, half a hole": "535.1 (1.02), 539.7 (1.12)", "LAK, whole hole": "534.5 (0.97), 539.8 (0.80), 543.8 (0.44)"}, "edge_eV": {"r²SCAN, whole hole": 532.96, "r²SCAN, half a hole": 533.12, "LAK, whole hole": 532.89}, "mean_energy_eV": {"r²SCAN, whole hole": 538.89, "r²SCAN, half a hole": 539.41, "LAK, whole hole": 538.87}}, {"O": "atom 134", "neighbours_(and_how_many_O_each_metal_has)": "Ga at 1.81 Å (4 O), Ga at 1.89 Å (5 O), Ga at 1.94 Å (5 O)", "initial-state_shift_in_r²SCAN_eV": -0.73, "cross-section_in_Mb_at_every_0.5_eV_from_528_eV": {"r²SCAN, whole hole": "0.00 0.00 0.00 0.00 0.00 0.00 0.02 0.08 0.18 0.35 0.52 0.72 0.89 0.88 0.80 0.77 0.72 0.70 0.77 0.82 0.74 0.59 0.53 0.56 0.64 0.73 0.71 0.64 0.63 0.62 0.55 0.46 0.42 0.39 0.37 0.37 0.41 0.44 0.47 0.46 0.41"}, "peaks_in_eV_(and_Mb)": {"r²SCAN, whole hole": "534.2 (0.91), 537.4 (0.82), 540.7 (0.74), 547.1 (0.48)", "r²SCAN, half a hole": "535.0 (0.89), 537.3 (0.91), 542.1 (0.86), 546.8 (0.55)", "LAK, whole hole": "534.2 (0.88), 537.3 (0.79), 540.7 (0.68), 546.9 (0.45)"}, "edge_eV": {"r²SCAN, whole hole": 532.23, "r²SCAN, half a hole": 532.47, "LAK, whole hole": 532.18}, "mean_energy_eV": {"r²SCAN, whole hole": 539.25, "r²SCAN, half a hole": 539.66, "LAK, whole hole": 539.2}}, {"O": "atom 76", "neighbours_(and_how_many_O_each_metal_has)": "Ga at 1.82 Å (4 O), Ga at 1.87 Å (4 O), Ga at 2.11 Å (6 O)", "initial-state_shift_in_r²SCAN_eV": 0.31, "cross-section_in_Mb_at_every_0.5_eV_from_528_eV": {"r²SCAN, whole hole": "0.00 0.00 0.00 0.00 0.00 0.00 0.00 0.04 0.15 0.31 0.58 0.98 1.31 1.26 0.98 0.72 0.59 0.56 0.59 0.64 0.68 0.75 0.78 0.73 0.72 0.73 0.73 0.67 0.51 0.40 0.34 0.32 0.33 0.32 0.32 0.34 0.36 0.37 0.37 0.35 0.34"}, "peaks_in_eV_(and_Mb)": {"r²SCAN, whole hole": "534.1 (1.34), 538.9 (0.79)", "r²SCAN, half a hole": "534.8 (1.27), 538.9 (0.93), 541.3 (0.97), 546.3 (0.44)", "LAK, whole hole": "534.1 (1.29), 538.9 (0.75), 541.1 (0.72)"}, "edge_eV": {"r²SCAN, whole hole": 532.34, "r²SCAN, half a hole": 532.47, "LAK, whole hole": 532.3}, "mean_energy_eV": {"r²SCAN, whole hole": 538.69, "r²SCAN, half a hole": 539.12, "LAK, whole hole": 538.66}}, {"O": "atom 110", "neighbours_(and_how_many_O_each_metal_has)": "Ga at 1.76 Å (4 O), Ga at 1.78 Å (4 O)", "initial-state_shift_in_r²SCAN_eV": -1.08, "cross-section_in_Mb_at_every_0.5_eV_from_528_eV": {"r²SCAN, whole hole": "0.00 0.00 0.00 0.00 0.00 0.02 0.09 0.20 0.34 0.53 0.79 0.91 0.91 0.94 0.94 0.95 0.91 0.81 0.68 0.61 0.59 0.52 0.46 0.42 0.39 0.36 0.37 0.45 0.50 0.45 0.41 0.39 0.39 0.40 0.40 0.36 0.33 0.32 0.35 0.37 0.39"}, "peaks_in_eV_(and_Mb)": {"r²SCAN, whole hole": "535.5 (0.95), 541.9 (0.50)", "r²SCAN, half a hole": "535.6 (1.14), 541.6 (0.62)", "LAK, whole hole": "534.4 (0.97), 541.8 (0.48)"}, "edge_eV": {"r²SCAN, whole hole": 531.68, "r²SCAN, half a hole": 532.03, "LAK, whole hole": 531.61}, "mean_energy_eV": {"r²SCAN, whole hole": 538.41, "r²SCAN, half a hole": 538.85, "LAK, whole hole": 538.3}}, {"O": "atom 155", "neighbours_(and_how_many_O_each_metal_has)": "Ga at 1.83 Å (4 O), Ga at 1.86 Å (4 O), Ga at 1.92 Å (5 O)", "initial-state_shift_in_r²SCAN_eV": 0.23, "cross-section_in_Mb_at_every_0.5_eV_from_528_eV": {"r²SCAN, whole hole": "0.00 0.00 0.00 0.00 0.00 0.00 0.00 0.00 0.03 0.09 0.17 0.32 0.57 0.90 1.18 1.29 1.28 1.10 0.98 1.08 1.13 0.86 0.66 0.64 0.60 0.56 0.55 0.53 0.49 0.43 0.42 0.41 0.39 0.36 0.34 0.30 0.25 0.24 0.25 0.26 0.27"}, "peaks_in_eV_(and_Mb)": {"r²SCAN, whole hole": "535.7 (1.31), 537.8 (1.15)", "r²SCAN, half a hole": "536.4 (1.27), 537.9 (1.40)", "LAK, whole hole": "535.7 (1.30), 537.7 (1.13)"}, "edge_eV": {"r²SCAN, whole hole": 533.29, "r²SCAN, half a hole": 533.44, "LAK, whole hole": 533.28}, "mean_energy_eV": {"r²SCAN, whole hole": 538.79, "r²SCAN, half a hole": 539.39, "LAK, whole hole": 538.76}}], "mean_spectrum_of_those_atoms": {"cross-section_in_Mb_at_every_0.5_eV_from_528_eV": {"r²SCAN, whole hole": "0.00 0.00 0.00 0.00 0.00 0.00 0.02 0.05 0.12 0.24 0.44 0.69 0.90 1.00 0.98 0.92 0.84 0.78 0.77 0.79 0.76 0.70 0.67 0.69 0.70 0.65 0.60 0.57 0.54 0.50 0.45 0.43 0.41 0.39 0.38 0.37 0.37 0.36 0.37 0.36 0.35", "r²SCAN, half a hole": "0.00 0.00 0.00 0.00 0.00 0.01 0.02 0.05 0.10 0.21 0.35 0.53 0.71 0.86 0.96 0.97 0.91 0.88 0.89 0.91 0.89 0.86 0.85 0.87 0.85 0.80 0.77 0.76 0.72 0.66 0.61 0.56 0.51 0.48 0.46 0.45 0.44 0.44 0.43 0.41 0.40", "LAK, whole hole": "0.00 0.00 0.00 0.00 0.00 0.01 0.02 0.06 0.13 0.26 0.46 0.70 0.89 0.96 0.95 0.90 0.83 0.76 0.75 0.76 0.72 0.66 0.64 0.66 0.66 0.62 0.58 0.55 0.52 0.49 0.45 0.42 0.41 0.39 0.37 0.36 0.36 0.35 0.36 0.35 0.34"}, "peaks_in_eV_(and_Mb)": {"r²SCAN, whole hole": "534.6 (1.00), 539.8 (0.70)", "r²SCAN, half a hole": "535.3 (0.98)", "LAK, whole hole": "534.6 (0.96)"}, "edge_eV": {"r²SCAN, whole hole": 532.52, "r²SCAN, half a hole": 532.67, "LAK, whole hole": 532.47}, "mean_energy_eV": {"r²SCAN, whole hole": 538.99, "r²SCAN, half a hole": 539.45, "LAK, whole hole": 538.95}}, "run_times": ["r²SCAN ground state, with core levels and field gradients, in VASP (180 atoms): 764 s on 16 vCPUs (AMD EPYC).", "r²SCAN single point with a core hole, and its absorption at that density, in VASP, 8 runs (180 atoms): 1,864 to 3,390 s each on 16 vCPUs (AMD EPYC, Intel Xeon).", "r²SCAN single point with half a core hole, and its absorption at that density, in VASP, 8 runs (180 atoms): 1,886 to 2,647 s each on 16 vCPUs (AMD EPYC, Intel Xeon).", "LAK single point with a core hole, and its absorption at that density, in VASP, 8 runs (180 atoms): 1,541 to 3,390 s each on 16 vCPUs (AMD EPYC, Intel Xeon).", "LAK ground state, with core levels and field gradients, in VASP (180 atoms): 895 s on 16 vCPUs (AMD EPYC)."]}